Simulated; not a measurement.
{"formula": "V2MnCoIr2Al2", "space_group": "P-4m2", "property": "magnetic moments under pressure", "method": {"name": "r²SCAN, from cells of slightly less and more volume with the shape and atoms relaxed, at 0 K", "program": "dft", "known_error": "In our tests of r²SCAN on three strongly magnetic metals, the net moment's fall with pressure was within 12% of the measured one in two of them, but three times too small in YFe₂, and in 29 crystals whose d ln m/d ln V was 1 or more, another meta-GGA found no magnetic order in half, and typically differed by a factor of two in the rest."}, "notes": ["The values leave out spin–orbit coupling.", "The remaining notes are on the crystal's structure and ground state.", "r²SCAN puts the magnetic metals Cr, Fe and Co too low in energy beside many of their compounds, so one that has been made can seem unstable, most of all where that element is among its competing phases.", "r²SCAN can give a metal moments that are too large, or that the real one lacks, and can choose the wrong order."], "caution": "Some of these results are doubtful; see the notes after them.", "structure": {"cell": {"a": 4.208, "c": 5.967}, "sites": [["V", "2g", 0, 0.5, 0.2454], ["Mn", "1a", 0, 0, 0], ["Co", "1c", 0.5, 0.5, 0.5], ["Ir", "1b", 0.5, 0.5, 0], ["Ir", "1d", 0, 0, 0.5], ["Al", "2g", 0, 0.5, 0.739]], "relaxed_in": "r²SCAN", "starting_structure": "a calculated one from the Open Quantum Materials Database"}, "values": {"log_moment_slope_with_log_volume": 1.98, "hydrostatic_bulk_modulus_GPa": 186}, "ground_state": {"method": "r²SCAN", "program": "dft", "energy_above_hull_meV_per_atom": 44, "magnetic_order": "ferrimagnetic", "kind_of_order_is_decided_in_this_method": false}, "notes_on_the_results": {"notes": ["With 2% less and more volume (steps of 0.02 in ln V), and the shape and atoms relaxed, in the same magnetic order, the pressure changes by +3.82 and −3.63 GPa, which is a bulk modulus of 186 GPa. Each 1% of volume changes a by 0.31% and c by 0.39%.", "The integral of the spin density's size, which is 0.92 μB per atom, changes by −4.35% when squeezed and by +3.56% when stretched, so d ln m/d ln V is 1.98. The net moment changes by +0.127 and −0.093 μB per formula unit.", "Its elastic constants give a hydrostatic bulk modulus of 175 GPa instead, so the modulus and any slopes are rough.", "The remaining notes are on the crystal's structure and ground state.", "The magnetic order is undecided, since the lowest states are too close to rank with confidence."]}, "run_times": {"this_property": ["r²SCAN relaxation in a fixed cell, 5 runs (8 atoms, 810 k-points, spin-polarised): from 9 s (2 steps) to 41 s (4 steps) on 16 vCPUs, summing to 1.9 min."]}}